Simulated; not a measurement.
{"formula": "BiInO3", "space_group": "Pnma", "property": "core-level shift in X-ray photoemission", "of": {"line": "Bi 4f", "reference": "bismuth, in space group 166"}, "method": {"name": "r²SCAN without spin–orbit coupling, with a core electron taken out of one atom in a supercell of 80 atoms, and the valence electrons relaxed (ΔSCF). Our own script subtracts the reference crystal's result", "program": "VASP 6.6.1, with our DFT code and pydefect 0.10.1 for a charged supercell's images", "known_error": "In our tests on 16 lines of oxides with a gap, 11 shifts were 0.4 to 1.5 eV above the measured ones, by 1.1 on average, and the others, which were Ti's and those of the narrow-gap Bi₂O₂Se, were up to 0.8 below them."}, "notes": ["The hole leaves the supercell charged. The screening part includes a correction of +0.35 eV for its periodic images, with the electrons' permittivity of 5.6 to 5.8 that our DFT code gives in r²SCAN.", "Counted from the valence band's top, as the known error's measurements of such crystals are too, a shift tells as much of that top as of the atom's charge. Counted from the Fermi level, as most spectra are, the line would lie higher by up to that top's real distance from the conduction band. The top is r²SCAN's, whose error differs between kinds of state, so a small shift between two crystals with unlike tops may be the functional's.", "A positive shift is a higher binding energy than the reference's. The initial-state part is from the level's depth in the ground state, and the screening part is positive where the hole is screened less well than in the reference. Satellites, vibrations and surfaces are left out.", "The level's depth is from the crystal's own cell, and the screening part from two runs of the supercell with the same settings, with the hole and without. There the hole's atom is a species of its own, and the others may have softer PAW files.", "The reference was calculated at its measured structure.", "The remaining notes are on the crystal's structure and ground state.", "A real form can lie above another if it is made at high pressure or temperature. DFT can also misrank two forms, as r²SCAN puts rutile above anatase, and hcp Co above bcc.", "With spin–orbit coupling a gap in r²SCAN is usually too narrow, so it needn't be nearer the real one than the gap without."], "caution": "Some of these results are doubtful; see the notes after them.", "values": {"binding_energy_from_the_valence_band_top_eV": 157.32, "binding_energy_shift_eV": 0.32, "initial_state_part_eV": -0.88, "screening_part_eV": 1.2, "counted_from": "the valence band's top", "reference_counted_from": "the Fermi level"}, "structure": {"cell": {"a": 6.038, "b": 8.125, "c": 5.6}, "sites": [["Bi", "4c", 0.0409, 0.25, 0.4881], ["In", "4a", 0, 0, 0], ["O", "4c", 0.4548, 0.25, 0.6327], ["O", "8d", 0.1842, 0.5576, 0.6701]], "relaxed_in": "r²SCAN", "starting_structure": "a calculated one from the Materials Project"}, "ground_state": {"method": "r²SCAN", "program": "our DFT code", "energy_above_hull_meV_per_atom": 36, "magnetic_order": "none"}, "notes_on_the_results": {"notes": ["In the supercell of the reference, bismuth, the hole raises the Fermi level by 0.3 eV, so these energies may all be too low by up to that much.", "The remaining notes are on the crystal's structure and ground state.", "Another structure of this formula, one from the Materials Project in space group Pna2_1, lies 8 meV per atom below the crystal.", "Without spin–orbit coupling, a wide gap in r²SCAN of an oxide of Bi is typically within about 10% of the measured edge of absorption."]}, "run_times": {"this_property": ["Our DFT code, r²SCAN DFPT permittivity and Born charges with their ground state (20 atoms, 36 k-points, further k-points of its own for the field's response): 21 s on 16 vCPUs (AMD EPYC).", "pydefect, image-charge correction: 2 s on 4 vCPUs (AMD EPYC).", "Its runs, timed or not, include those on its reference."]}}